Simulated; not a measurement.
{"formula": "Y6IrAs2", "space_group": "P-62m", "property": "relaxed structure and formation energy", "method": {"name": "r²SCAN+rVV10", "program": "dft", "known_error": "On compounds with a large volume per atom in our tests, it missed measured formation enthalpies by 0.06 eV per atom and volumes by 1.7% on average. Its competing phases and elements may have used any of our builds. Put on one zero, their energies agreed within 0.13 meV per atom in nine of ten, but about one magnetic run in fifty ended in another state."}, "notes": ["A learned potential took the relaxation's first steps, and DFT finished it. No distortion of lower symmetry was looked for, except any that an order of spins or orbitals brings, so the crystal may be unstable against one.", "The values with spin–orbit coupling rest on a further run, with no atom moved and the spins started along c. All the others leave it out.", "The hull is built from a list of measured and predicted phases of these elements, in the same method. Most of those were relaxed by a learned potential and then loosely by DFT, which in a few left the potential's cell as it was.", "In our tests the cohesive energies of 22 transition metals missed by 0.4 eV per atom on average, and a compound carries its elements' errors in proportion.", "The states at the Fermi level are averaged over about 0.1 eV.", "A label such as Y1 counts that element's sites, in the structure's order.", "Our list of phases has no other structure of this formula, so none was compared.", "r²SCAN+rVV10 can give a metal moments that are too large, or that the real one lacks, and can choose the wrong order."], "values": {"formation_energy_eV_per_atom": -0.985, "energy_above_hull_meV_per_atom": 83, "cohesive_energy_eV_per_atom": 5.41, "band_gap_eV": 0.0, "states_at_fermi_level_per_eV_per_atom": 0.36, "unenhanced_sommerfeld_coefficient_mJ_per_K2_per_mol_of_atoms": 0.84, "density_g_per_cm3": 6.51, "volume_Å3_per_atom": 24.8, "magnetic_order": "ferromagnetic", "kind_of_order_is_decided_in_this_method": true, "net_moment_μB_per_formula_unit": 3.54, "formation_energy_with_spin_orbit_eV_per_atom": -0.983, "band_gap_with_spin_orbit_eV": 0.0, "states_at_fermi_level_with_spin_orbit_per_eV_per_atom": 0.4, "dimensions_of_bonding": 3, "is_polar": false, "nearest_neighbours_Å": {"Y–Ir": 2.85, "Y–As": 3.03}, "neighbours": {"Y1": "4 As at 3.16 Å, 1 Ir at 3.23 Å and 6 Y (2 at 3.41 and 4 at 3.48 Å)", "Y2": "2 Ir at 2.85 Å, 2 As at 3.03 Å and 8 Y (2 at 3.41, 2 at 3.42 and 4 at 3.48 Å)", "Ir": "9 Y (6 at 2.85 and 3 at 3.23 Å) [tricapped trigonal prism]", "As": "9 Y (3 at 3.03 and 6 at 3.16 Å)"}, "lowest_mixture_of_other_formulas": [{"formula": "YAs", "space_group": "Fm-3m", "share_of_atoms": 0.444, "formation_energy_eV_per_atom": -1.831, "structure_is_from": "the Materials Project"}, {"formula": "Y5Ir2", "space_group": "C2/c", "share_of_atoms": 0.389, "formation_energy_eV_per_atom": -0.656, "structure_is_from": "the Materials Project"}, {"formula": "Y", "share_of_atoms": 0.167}], "energy_above_that_mixture_meV_per_atom": 83}, "structure": {"cell": {"a": 7.932, "c": 4.097}, "sites": [["Y", "3f", 0.4067, 0, 0], ["Y", "3g", 0.751, 0, 0.5], ["Ir", "1a", 0, 0, 0], ["As", "2d", "1/3", "2/3", 0.5]], "relaxed_in": "r²SCAN+rVV10", "before_relaxation": {"source": "a calculated one from the Alexandria database", "space_group": "P-62m", "cell": {"a": 7.965, "c": 4.104}, "sites": [["Y", "3f", 0.4051, 0, 0], ["Y", "3g", 0.7504, 0, 0.5], ["Ir", "1a", 0, 0, 0], ["As", "2d", "1/3", "2/3", 0.5]]}}, "notes_on_the_results": {"notes": ["Through its 4 As, Y1 shares edges with 8 Y, and corners with 16 Y (Y–As–Y 68 to 140°). Through its 2 As, Y2 shares edges with 2 Y, and corners with 12 Y (Y–As–Y 68 to 140°). That count leaves out Ir.", "The formation energy is relative to hcp Y (ferromagnetic in r²SCAN+rVV10, unlike the real metal; the moments lower that metal by about 40 meV per Y atom), fcc Ir and grey As."]}, "run_times": {"relaxation_and_ground_state": ["The learned potential PET-MAD, first guess at the structure, which DFT may not use (9 atoms): 11 s on 4 vCPUs (Intel Xeon).", "r²SCAN+rVV10 single point, 6 runs (9 atoms): from 11 s (225 k-points, light settings) to 28 s (324 k-points, spin-polarised, light settings) on 4 vCPUs (AMD EPYC), summing to 2.1 min.", "r²SCAN+rVV10 single point, 8 runs (spin-polarised): from 10 s (9 atoms, 225 k-points, light settings) to 88 s (18 atoms, 288 k-points) on 16 vCPUs (AMD EPYC), summing to 3.8 min.", "r²SCAN+rVV10 relaxation, 2 runs (spin-polarised): 20 s (9 atoms, 225 k-points, 5 steps) and 53 s (18 atoms, 84 k-points, 6 steps) on 16 vCPUs (AMD EPYC).", "r²SCAN+rVV10 single point with band energies (9 atoms, 576 k-points, bands at 120 k-points, spin-polarised): 42 s on 16 vCPUs (AMD EPYC).", "r²SCAN+rVV10 single point with density of states (9 atoms, 112 k-points, 896-point k-mesh for the density of states, spin-polarised): 17 s on 16 vCPUs (AMD EPYC).", "r²SCAN+rVV10+SOC single point with density of states (9 atoms, 112 k-points, 896-point k-mesh for the density of states): 37 s on 16 vCPUs (AMD EPYC).", "Together these used 1.9 vCPU-hours."]}}